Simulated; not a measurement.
{"series": "Permittivity and gap: anatase TiO₂ with n times 1 Al for Ti and 1 interstitial H, in the lowest arrangement found, stress-free", "what_changes": "the share", "about": "These values are gathered from the members' own records, and the series may have further members that aren't given here. A pair of members is compared in the methods that have both. The methods disagree on it if two put it in opposite orders, each by more than any stated margin, and it's otherwise too close to tell if one is within that margin. Signs are counted likewise. A percentage is null where the mean size is within the margin. Agreement between methods doesn't show that they're right.", "quantities": [{"quantity": "1000 over the mean static permittivity", "methods_and_checks": [{"for": ["n = 0"], "about": "DFT in VASP at 0 K, in small ordered cells, from structures that the learned potential PET-MAD proposed. Each functional has its own relaxations. A ferroelectric cell's permittivity is that of one frozen domain. So a dopant or strain that makes it more polar can lower it here, and yet raise it at room temperature, by bringing the Curie point nearer. No such permittivity has a check against measurements. Of the checks against measurements that bear on such cells, r²SCAN+rVV10 passed 1 and missed 2, as the members' records say."}, {"for": ["n = 1 in 16 formula units, Ti₁₅AlHO₃₂", "n = 1 in 8 formula units, Ti₇AlHO₁₆", "n = 2 in 8 formula units, Ti₆Al₂H₂O₁₆"], "about": "DFT in VASP at 0 K, in small ordered cells, from structures that the learned potential PET-MAD proposed. Each functional has its own relaxations. A ferroelectric cell's permittivity is that of one frozen domain. So a dopant or strain that makes it more polar can lower it here, and yet raise it at room temperature, by bringing the Curie point nearer. No such permittivity has a check against measurements. Of the checks against measurements that bear on such cells, r²SCAN+rVV10 passed 1 and missed 3, as the members' records say. It missed the check of changes with doping and alloying. A doped cell is one arrangement in one shape of cell, either of which can decide the sign of a change."}], "members": [{"member": "n = 0", "r²SCAN+rVV10": 21.0, "PBEsol": 19.3, "LDA": 22.4}, {"member": "n = 1 in 16 formula units, Ti₁₅AlHO₃₂", "note": "By formal charges, its ions' shifts give a polarisation in µC/cm² of 2.7 in r²SCAN+rVV10, 2.7 in PBEsol and 2.4 in the LDA.", "r²SCAN+rVV10": 23.4, "PBEsol": 21.5, "LDA": 25.1}, {"member": "n = 1 in 8 formula units, Ti₇AlHO₁₆", "note": "By formal charges, its ions' shifts give a polarisation in µC/cm² of 5.1 in r²SCAN+rVV10, 5 in PBEsol and 4.6 in the LDA.", "r²SCAN+rVV10": 25.1, "PBEsol": 23.0, "LDA": 27.4}, {"member": "n = 2 in 8 formula units, Ti₆Al₂H₂O₁₆", "note": "As the cell repeats, its added Al atoms form endless sheets of sites under 4 Å apart. By formal charges, its ions' shifts give a polarisation in µC/cm² of 0.3 in r²SCAN+rVV10, 0.7 in PBEsol and 1.4 in the LDA.", "r²SCAN+rVV10": 34.0, "PBEsol": 33.1, "LDA": 37.4}], "agreement": {"margin": 0.5, "all methods": {"on_each_member's_sign": {"agree": 4, "disagree": 0}, "on_each_pair's_order": {"agree": 6, "disagree": 0}}, "PBEsol against r²SCAN+rVV10": {"on_each_member's_sign": {"agree": 4, "disagree": 0}, "on_each_pair's_order": {"agree": 6, "disagree": 0}, "mean_difference": -1.65, "mean_absolute_difference_as_percent_of_the_mean_size": 6.4, "mean_absolute_difference_in_changes_between_members_as_percent_of_their_mean_size": 9.3}, "LDA against r²SCAN+rVV10": {"on_each_member's_sign": {"agree": 4, "disagree": 0}, "on_each_pair's_order": {"agree": 6, "disagree": 0}, "mean_difference": 2.2, "mean_absolute_difference_as_percent_of_the_mean_size": 8.5, "mean_absolute_difference_in_changes_between_members_as_percent_of_their_mean_size": 16.2}}}, {"quantity": "the permittivity between fields of ±1 MV/cm along the most polarisable axis", "methods_and_checks": [{"for": ["n = 0"], "about": "DFT in VASP at 0 K, in small ordered cells, from structures that the learned potential PET-MAD proposed. Each functional has its own relaxations. Of the checks against measurements that bear on such cells, r²SCAN+rVV10 passed none and missed 1, as the members' records say."}, {"for": ["n = 1 in 16 formula units, Ti₁₅AlHO₃₂", "n = 1 in 8 formula units, Ti₇AlHO₁₆", "n = 2 in 8 formula units, Ti₆Al₂H₂O₁₆"], "about": "DFT in VASP at 0 K, in small ordered cells, from structures that the learned potential PET-MAD proposed. Each functional has its own relaxations. Of the checks against measurements that bear on such cells, r²SCAN+rVV10 passed none and missed 1, as the members' records say. A doped cell is one arrangement in one shape of cell, either of which can decide the sign of a change."}], "members": [{"member": "n = 0", "r²SCAN+rVV10": 57.3, "PBEsol": 62.6, "LDA": 53.1}, {"member": "n = 1 in 16 formula units, Ti₁₅AlHO₃₂", "r²SCAN+rVV10": 51.5, "PBEsol": 56.5, "LDA": 47.2}, {"member": "n = 1 in 8 formula units, Ti₇AlHO₁₆", "r²SCAN+rVV10": 50.0, "PBEsol": 54.9, "LDA": 44.2}, {"member": "n = 2 in 8 formula units, Ti₆Al₂H₂O₁₆", "note": "As the cell repeats, its added Al atoms form endless sheets of sites under 4 Å apart.", "r²SCAN+rVV10": 36.1, "PBEsol": 36.8, "LDA": 32.1}], "agreement": {"margin": 1.6, "all methods": {"on_each_member's_sign": {"agree": 4, "disagree": 0}, "on_each_pair's_order": {"agree": 5, "disagree": 0, "too_close_to_tell": 1}}, "PBEsol against r²SCAN+rVV10": {"on_each_member's_sign": {"agree": 4, "disagree": 0}, "on_each_pair's_order": {"agree": 5, "disagree": 0, "too_close_to_tell": 1}, "mean_difference": 3.97, "mean_absolute_difference_as_percent_of_the_mean_size": 8.2, "mean_absolute_difference_in_changes_between_members_as_percent_of_their_mean_size": 21.4}, "LDA against r²SCAN+rVV10": {"on_each_member's_sign": {"agree": 4, "disagree": 0}, "on_each_pair's_order": {"agree": 5, "disagree": 0, "too_close_to_tell": 1}, "mean_difference": -4.57, "mean_absolute_difference_as_percent_of_the_mean_size": 9.4, "mean_absolute_difference_in_changes_between_members_as_percent_of_their_mean_size": 8.4}}}, {"quantity": "the gap, in eV", "methods_and_checks": [{"for": ["n = 0"], "about": "DFT in VASP at 0 K, in small ordered cells, from structures that the learned potential PET-MAD proposed. Each functional has its own relaxations, but for the hybrids and any G₀W₀, which are on the r²SCAN+rVV10 structures. Of the checks against measurements that bear on such cells, HSE06 passed 1 and missed none, as the members' records say."}, {"for": ["n = 1 in 16 formula units, Ti₁₅AlHO₃₂", "n = 1 in 8 formula units, Ti₇AlHO₁₆", "n = 2 in 8 formula units, Ti₆Al₂H₂O₁₆"], "about": "DFT in VASP at 0 K, in small ordered cells, from structures that the learned potential PET-MAD proposed. Each functional has its own relaxations, but for the hybrids and any G₀W₀, which are on the r²SCAN+rVV10 structures. Of the checks against measurements that bear on such cells, HSE06 passed 1 and missed none, as the members' records say. A doped cell is one arrangement in one shape of cell, either of which can decide the sign of a change."}], "members": [{"member": "n = 0", "r²SCAN+rVV10": 2.55, "PBEsol": 2.14, "LDA": 2.11, "HSE06": 3.69, "dielectric-dependent hybrid": 3.5, "G₀W₀": 3.91}, {"member": "n = 1 in 16 formula units, Ti₁₅AlHO₃₂", "r²SCAN+rVV10": 2.55, "PBEsol": 2.15, "LDA": 2.13, "HSE06": 3.71, "dielectric-dependent hybrid": 3.58}, {"member": "n = 1 in 8 formula units, Ti₇AlHO₁₆", "r²SCAN+rVV10": 2.51, "PBEsol": 2.11, "LDA": 2.09, "HSE06": 3.67, "dielectric-dependent hybrid": 3.6}, {"member": "n = 2 in 8 formula units, Ti₆Al₂H₂O₁₆", "note": "As the cell repeats, its added Al atoms form endless sheets of sites under 4 Å apart.", "r²SCAN+rVV10": 2.6, "PBEsol": 2.22, "LDA": 2.21, "HSE06": 3.77, "dielectric-dependent hybrid": 3.82}], "agreement": {"margin": 0.02, "all methods": {"on_each_member's_sign": {"agree": 4, "disagree": 0}, "on_each_pair's_order": {"agree": 3, "disagree": 1, "too_close_to_tell": 2}}, "PBEsol against r²SCAN+rVV10": {"on_each_member's_sign": {"agree": 4, "disagree": 0}, "on_each_pair's_order": {"agree": 5, "disagree": 0, "too_close_to_tell": 1}, "mean_difference": -0.397, "mean_absolute_difference_as_percent_of_the_mean_size": 15.6, "mean_absolute_difference_in_changes_between_members_as_percent_of_their_mean_size": 33.3}, "LDA against r²SCAN+rVV10": {"on_each_member's_sign": {"agree": 4, "disagree": 0}, "on_each_pair's_order": {"agree": 4, "disagree": 0, "too_close_to_tell": 2}, "mean_difference": -0.417, "mean_absolute_difference_as_percent_of_the_mean_size": 16.4, "mean_absolute_difference_in_changes_between_members_as_percent_of_their_mean_size": 55.6}, "HSE06 against r²SCAN+rVV10": {"on_each_member's_sign": {"agree": 4, "disagree": 0}, "on_each_pair's_order": {"agree": 4, "disagree": 0, "too_close_to_tell": 2}, "mean_difference": 1.16, "mean_absolute_difference_as_percent_of_the_mean_size": 45.3, "mean_absolute_difference_in_changes_between_members_as_percent_of_their_mean_size": 33.3}, "dielectric-dependent hybrid against r²SCAN+rVV10": {"on_each_member's_sign": {"agree": 4, "disagree": 0}, "on_each_pair's_order": {"agree": 3, "disagree": 1, "too_close_to_tell": 2}, "mean_difference": 1.07, "mean_absolute_difference_as_percent_of_the_mean_size": 42.0, "mean_absolute_difference_in_changes_between_members_as_percent_of_their_mean_size": 322.2}}}]}